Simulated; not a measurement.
{"formula": "Ta2Ru3Ge", "space_group": "P4/mmm", "property": "magnetic ground state among collinear orders", "method": {"name": "r²SCAN", "program": "dft", "known_error": "On metals with no moment on V to Ni or in an f shell in our tests, it told rightly whether a magnet has a net moment or is an antiferromagnet in 4 of 7, gave moments to 7 of 18 that have no magnetic order, and made weak magnets' moments several times too large. Its competing phases and elements may have used any of our builds. Put on one zero, their energies agreed within 0.13 meV per atom in nine of ten, but about one magnetic run in fifty ended in another state."}, "notes": ["The moments are spins alone, and a site's is that within a sphere whose radius is about 0.4 of its atom's shortest bond.", "A label such as Ru1 counts that element's sites, in the structure's order.", "The values with spin–orbit coupling rest on a further run, with no atom moved and the spins started along c. All the others leave it out."], "caution": "Some of these results are doubtful; see the notes after them.", "values": {"magnetic_order": "antiferromagnetic", "kind_of_order_is_decided_in_this_method": true, "net_moment_μB_per_formula_unit": 0.0, "site_moments_μB": {"Ru1": [0.29, -0.29]}, "with_spin_orbit": {"sizes_of_spin_moments_μB": {"Ru": {"from": 0.02, "to": 0.25}}}, "without_it_on_the_same_k_points": {"sizes_of_spin_moments_μB": {"Ru": {"from": 0.02, "to": 0.26}}}, "list_of_orders": [{"order": "spins opposed in half of the Ru1–Ru1 pairs at 3.03 Å and half at 9.80 Å", "energy_meV_per_magnetic_atom": -2.9}, {"order": "the ground state's order (spins opposed in half of the Ru1–Ru1 pairs at 3.03 Å and all at 9.80 Å)", "energy_meV_per_magnetic_atom": -2.4}, {"order": "spins opposed in half of the Ru1–Ru1 pairs at 3.03 Å and none at 9.80 Å", "energy_meV_per_magnetic_atom": -1.8}, {"order": "parallel spins (0.1 μB on Ru)", "energy_meV_per_magnetic_atom": -1.3}, {"order": "no moments", "energy_meV_per_magnetic_atom": 0}]}, "structure": {"cell": {"a": 3.031, "c": 9.783}, "sites": [["Ta", "2g", 0, 0, 0.1728], ["Ru", "1c", 0.5, 0.5, 0], ["Ru", "2h", 0.5, 0.5, 0.3495], ["Ge", "1b", 0, 0, 0.5]], "relaxed_in": "r²SCAN", "starting_structure": "a calculated one from the Alexandria database"}, "ground_state": {"method": "r²SCAN", "program": "dft", "energy_above_hull_meV_per_atom": 110}, "notes_on_the_results": {"notes": ["By their coarse meshes of k-points, the list's energies can be several meV off.", "Spins are opposed in half of the Ru1–Ru1 pairs at 3.03 Å and in all at 4.29 Å. The spins form alternating (101) layers, 2.9 Å apart. Only some starts reach its moments, and DFT often gives such a metal moments that the real one lacks, so this one's may not be real.", "This is the lowest state found from nine collinear starts. The list's distances and energies, per magnetic atom, are from rougher runs with fewer k-points, on the structure relaxed from parallel spins. With the two compared states relaxed and with the full k-points, this state lies 5.4 meV per magnetic atom below the state without moments. The order that is lowest in the list ends 2.3 meV per magnetic atom above this one. The atoms that count as magnetic here are 1/3 of the Ru."]}}